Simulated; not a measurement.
{"formula": "ErAsTe", "space_group": "Pnma", "property": "surface energy and band edges", "of": {"face": "(1 0 2)", "termination": "As, with Te at 0.41 Å, Te at 0.81 Å, As at 1.26 Å and Er at 1.64 Å beneath it as cut"}, "method": {"name": "r²SCAN on a slab, with HSE06 for the band edges that are marked so", "program": "our DFT code", "known_error": "In our tests on ten faces, ionisation energies were on average 0.4 eV off in HSE06 and 0.8 in r²SCAN, and up to 1.1 and 1.7 too low (MgO), and seven faces' affinities 0.3 and 0.4 eV off on average, and up to 0.9 and 1.2; the surface energy is untested."}, "notes": ["The band edges given are the crystal's own.", "Broken As–As bonds may be left dangling, and a face that rebonds can have a far lower energy and other band edges.", "The surface stress is rough: in our test on one face of a metal, it went from 0.8 to 1.9 N/m with the mesh and the thickness.", "The cut parts a slightly buckled plane of atoms, and a face that ends in the whole plane can have very different values.", "The band edges leave out the 4f levels of Er, which may really lie in the gap and set the ionisation energy or the affinity.", "The slab is bare and stoichiometric. A learned potential (PET-OMat) chose its cut and starting positions, from which r²SCAN relaxed it, with its middle held. A reconstruction may have been missed.", "The values leave out spin–orbit coupling.", "The remaining notes are on the crystal's structure and ground state.", "Er is calculated as trivalent, with its 4f electrons held in the core, so their moment and levels are left out. Its PAW file is pslibrary's, regenerated with an added f projector that was set by agreement with VASP.", "The ground state's values with spin–orbit coupling are our DFT code's without it, plus the changes that VASP finds in r²SCAN, since our DFT code can't add it with our PAW files that hold 4f electrons in the core."], "caution": "Some of these results are doubtful; see the notes after them.", "values": {"surface_energy_J_per_m2": 0.85, "ionisation_energy_eV": 5.1, "electron_affinity_eV": 4.74, "ionisation_energy_hse06_eV": 5.24, "electron_affinity_hse06_eV": 4.68, "work_function_eV": 4.53, "gap_at_face_eV": 0.0, "tensile_surface_stress_averaged_over_directions_N_per_m": 0.7, "outer_atoms_move_out_from_slab_middle_A": {"As": 0.08}}, "structure": {"cell": {"a": 7.479, "b": 4.028, "c": 9.842}, "sites": [["Er", "4c", 0.2325, 0.25, 0.1583], ["As", "4c", 0.0969, 0.25, 0.4604], ["Te", "4c", 0.0835, 0.25, 0.851]], "relaxed_in": "r²SCAN", "starting_structure": "a measured one from the Crystallography Open Database", "slab": {"atoms": 120, "thickness_A": 20.6, "surface_cell": {"a": 8.06, "b": 17.91, "gamma": 90.0}}}, "ground_state": {"method": "r²SCAN", "program": "our DFT code", "energy_above_hull_meV_per_atom": 0, "magnetic_order_without_4f_moments": "none"}, "notes_on_the_results": {"notes": ["Relaxing forms new As–As bonds of 2.49 Å in place of severed ones, and doubles the face's cell.", "It moves Te atoms by up to 1.3 Å, so the values are of a face that has rearranged, and may no longer end as it was cut.", "The face has states of its own at the Fermi level. Moments or a larger reconstruction could open a gap and lower the energy.", "In the slab's middle the Fermi level lies 0.2 eV above the crystal's gap. In a thick crystal, charge would pass between the face and the inside and bend the bands, so the ionisation energy and the affinity may be too high by about as much.", "HSE06 was run on a mesh that is coarse for a slab with no gap, so its band edges are less sure.", "The cut breaks 8.3 Er–As (2.97 to 3.14 Å), 8.3 Er–Te (3.09 to 3.22 Å) and 2.8 As–As (2.60 Å) bonds per nm², besides 5.5 As–Te (3.31 Å) contacts, for the two new faces together.", "Another cut of this face, which the learned potential puts about as low or lower, wasn't calculated to the end or failed a check.", "The remaining notes are on the crystal's structure and ground state.", "Learned potentials relaxed some other structures of this formula and put them higher, and DFT didn't calculate them, so one may still be lower.", "The ground state's band edges weren't searched for again with spin–orbit coupling, so its gap with that may be too wide.", "Without spin–orbit coupling, a narrow gap in r²SCAN of a compound of Sb, Te, Hg or Tl can be too wide as well as too narrow."]}, "run_times": {"this_property": ["The learned potential PET-OMat, first guess at the structure, which DFT may not use (12 atoms): 14 s on 4 vCPUs (AMD EPYC).", "The learned potential PET-OMat, screening and relaxations of candidate slabs, 3 runs (at most 128 atoms): from 27 s (1 face) to 3.3 min (14 faces) on 16 vCPUs (AMD EPYC), summing to 5.1 min.", "Our DFT code, r²SCAN relaxation in a fixed cell, 6 runs (cell with vacuum): from 22 s (24 atoms, 18 k-points, 5 steps) to 21 min (72 atoms, 6 k-points, 24 steps) on 16 vCPUs (Intel Xeon), summing to 41 min.", "Our DFT code, r²SCAN relaxation in a fixed cell (120 atoms, 15 k-points, cell with vacuum, 8 steps): 17 min on 32 vCPUs (Intel Xeon).", "Our DFT code, r²SCAN single point, 12 runs: from 18 s (24 atoms, 72 k-points) to 28 min (120 atoms, 28 k-points, cell with vacuum) on 16 vCPUs, summing to 63 min.", "Our DFT code, r²SCAN single point, 6 runs: from 21 s (12 atoms, 126 k-points) to 77 s (24 atoms, 28 k-points, cell with vacuum) on 4 vCPUs (Intel Xeon), summing to 3.8 min.", "Our DFT code, r²SCAN single point (120 atoms, 28 k-points, cell with vacuum): 13 min on 32 vCPUs (Intel Xeon).", "Our DFT code, r²SCAN single point with band energies, 2 runs (36 atoms, cell with vacuum): 1.7 min (21 k-points, bands at 21 k-points) and 2.5 min (28 k-points, bands at 26 k-points) on 16 vCPUs (Intel Xeon).", "Our DFT code, r²SCAN single point with band energies (12 atoms, 72 k-points, bands at 1 k-point): 19 s on 4 vCPUs (Intel Xeon).", "Our DFT code, HSE06 single point with band energies (12 atoms, 72 k-points, bands at 5 k-points): 5.1 min on 16 vCPUs (Intel Xeon).", "Our DFT code, HSE06 single point, 2 runs (24 atoms, cell with vacuum): 12 min (12 k-points) and 12 min (8 k-points) on 16 vCPUs (Intel Xeon).", "Our DFT code, HSE06 single point (72 atoms, 6 k-points, cell with vacuum): 3.4 h on 32 vCPUs (Intel Xeon).", "Together these used 164 vCPU-hours.", "These runs were for 5 cuts of its faces together."]}}